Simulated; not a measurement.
{"formula": "MgSbF6", "space_group": "R-3", "property": "lattice thermal conductivity", "of": {"temperature_K": 600}, "method": {"name": "the phonons' Boltzmann equation with three-phonon, four-phonon and isotope scattering but none by spins, and wave-like tunnelling between branches, on forces from r²SCAN", "program": "The DFT code, phono3py 4.13 and FourPhonon 1.3, with our own scripts for the force constants", "known_error": "In our tests near 300 K, some in PBEsol, crystals that were too anharmonic for this method or had imaginary modes came out at 0.3 to 4 times the measured value."}, "notes": ["The crystal is taken as perfectly ordered, and any mixing of its elements on one kind of site, as in a solid solution, would usually lower the conductivity, and greatly if their masses differ widely.", "Wavevectors q are in the reciprocal axes of the conventional cell.", "The values leave out spin–orbit coupling.", "The remaining notes are on the crystal's structure and ground state.", "r²SCAN can choose the wrong magnetic order, or give one to a crystal that really has none."], "caution": "Some of these results are doubtful; see the notes after them.", "structure": {"cell": {"a": 5.231, "c": 14.037}, "sites": [["Mg", "3a", 0, 0, 0], ["Sb", "3b", 0, 0, 0.5], ["F", "18f", 0.0051, 0.3812, 0.749]], "relaxed_in": "r²SCAN", "starting_structure": "a calculated one from the Materials Project"}, "values": {"conductivity_W_per_m_K": null}, "ground_state": {"method": "r²SCAN", "program": "dft", "energy_above_hull_meV_per_atom": 132, "magnetic_order": "antiferromagnetic"}, "notes_on_the_results": {"notes": ["The conductivity isn't settled, since in displacements as large as thermal motion's at 600 K the cubic forces are 35.3% of the harmonic ones, and we trust force constants of the lattice at rest only up to 30%. The fitted force constants give no imaginary phonon.", "Its phonons' widths are on average 20.0% of their frequencies, counting none as over 100%, where we trust this perturbation theory only up to 8%. The solution itself came to 1.17 W/(m K), as a mean over directions. That and the figures below may be far off, and count as no values. In our tests, crystals that were too anharmonic mostly came out at 0.4 to 0.9 times their measured conductivities, but CuI at 4 times. The force constants were fitted to the forces in 78 randomly displaced supercells, without the long-range forces of Born charges, which couldn't be calculated.", "By direction, the solution came to 1.07 W/(m K) in the plane of a and b, and 1.36 along c.", "The forces are those of the antiferromagnetic state that was calculated, at 0 K. Its spins then have less symmetry than the crystal, so the fit averages the force constants over their domains, and misses the harmonic forces by 5.9%. Heat that the spins carry is left out, and so is their scattering of phonons. That scattering would lower the lattice's part, above all where the spins are disordered. In our test at 300 K, MnF₂, MnO and MnTe, and NiO and Fe₂O₃ with a U, came out at 0.7 to 1.4 times their measured conductivities, but Cr₂O₃ at 3.4 times.", "The heat capacity is 2.88 MJ/(m³ K). In displacements as large as classical thermal motion's, the cubic forces are 35% of the harmonic ones. The strongest bonds set that figure, which says little of a loosely held atom. Over all the modes, most of which carry little heat, the phonons' widths are on average 20.0% of their frequencies. Four-phonon collisions make 16% of the scattering of those that carry the heat.", "Half of the heat is carried by phonons below 51 cm⁻¹, and nine tenths below 316, in a spectrum that reaches 545 and whose widest gap runs from 468 to 522. Half is carried by free paths of over 2.5 nm, in modes that hold 1.1% of the heat capacity. Half is carried by phonons that are faster than 2.6 km/s, and half by those that live longer than 0.92 ps. These medians follow whichever modes still carry the heat, so more scattering can raise them.", "By frequency, in steps of 50 cm⁻¹ from zero, the shares of the heat are 49, 22, 6, 7, 4, 1, 3 and 5%, with 4% above 400. By branch, counted from the lowest at each wavevector, the first 6 carry 23, 29, 18, 1, 1 and 1%, and the other 18 together 26%.", "These are the 8 modes with the largest shares of the heat on this mesh of 1,089 wavevectors, each with its number of equivalent wavevectors, its frequency, speed and lifetime, and their joint share: branch 3 at q = (1/11, 0, 0), ×6, 27 cm⁻¹, 4.7 km/s, 4.2 ps, 5.7%; branch 2 at q = (1/11, 0, 0), ×6, 19 cm⁻¹, 3.5 km/s, 6.5 ps, 4.7%; branch 1 at q = (1/11, 0, 0), ×6, 18 cm⁻¹, 3.4 km/s, 6.5 ps, 4.7%; branch 2 at q = (0, 1/11, 1/3), ×6, 24 cm⁻¹, 3.1 km/s, 3.9 ps, 2.3%; branch 2 at q = (2/11, −1/11, 1/3), ×6, 37 cm⁻¹, 3.7 km/s, 3.1 ps, 2.0%; branch 2 at q = (2/11, 0, 0), ×6, 37 cm⁻¹, 3.4 km/s, 2.9 ps, 1.6%; branch 2 at q = (1/11, 0, 1/3), ×6, 39 cm⁻¹, 3.4 km/s, 2.3 ps, 1.6%; branch 3 at q = (1/11, 0, 1/3), ×6, 43 cm⁻¹, 3.8 km/s, 1.7 ps, 1.6%. The modes nearest Γ also stand for the longer waves that the mesh misses, so their shares, and those of the lowest frequencies, depend on the mesh. The four-phonon rates are sampled at random, so the lifetime and share of a mode that is scattered mostly that way can be far off.", "It would be 10% higher without four-phonon scattering, the same with one isotope of each element, and the same by relaxation times, which treat every collision as resisting the flow. Tunnelling between modes gives 53% of it, or 0.62 W/(m K), which is left out of the shares of the heat above. Our own correction for the longest sound waves, which phono3py's mesh samples poorly, gives 6% of the conductivity. In grains of 100 nm, whose walls scatter every phonon, it is 1.13 W/(m K), or 97% as much. That includes 0.62 W/(m K) of tunnelling, which was calculated again with the walls' scattering added to the modes' widths. Of the heat in those grains, tunnelling aside, half is carried below 53 cm⁻¹ and nine tenths below 327, and the lowest three branches carry 69%. With tunnelling, the conductivity within such a grain is 1.04 W/(m K) along a, 1.04 along b and 1.31 along c. Tunnelling isn't calculated again for the mean values without four-phonon scattering and with one isotope of each element, but is held at 0.62 W/(m K).", "By the fitted force constants, the lowest optical mode at Γ is 115 cm⁻¹, with 100% of its kinetic energy on F; and the lowest mode of the waves that double the cell, at q = (0, 1/2, 1), is 50 cm⁻¹, with 56% of its kinetic energy on Sb and 35% on F. A mode can be low because its atoms are heavy, so these shares needn't show which atom is held most loosely.", "At 600 K its phonons are strongly damped. Heat then also shifts their frequencies, which is left out, and can change the value by a third or more.", "A separate calculation of its harmonic spectrum, by frozen waves, found no imaginary mode at its own wavevectors.", "The remaining notes are on the crystal's structure and ground state.", "In r²SCAN, a gap as narrow as this crystal's is often half the real one, or less.", "By the formula's charges, its Sb has a partly filled s shell, so in the real crystal those ions may split into two valences, and have no moments. In our tests the lowest forms of BaBiO₃, SrBiO₃ and BiO₂ had two Bi sites and no moments."]}, "run_times": {"this_property": ["Drawing of randomly displaced supercells: 2 s on 4 vCPUs (AMD EPYC).", "r²SCAN single point, 88 runs (spin-polarised): from 41 s (64 atoms, 18 k-points) to 4.1 min (80 atoms, 30 k-points) on 16 vCPUs, summing to 2.6 h.", "PBEsol single point (16 atoms, 48 k-points, spin-polarised): 18 s on 4 vCPUs (Intel Xeon).", "PBEsol single point (16 atoms, 392 k-points, spin-polarised): 25 s on 16 vCPUs (Intel Xeon).", "PBEsol relaxation (16 atoms, 168 k-points, spin-polarised, 7 steps): 46 s on 16 vCPUs (Intel Xeon).", "PBEsol single point with band energies, 2 runs (16 atoms, 392 k-points, spin-polarised): 27 s (bands at 29 k-points) and 51 s (bands at 454 k-points) on 16 vCPUs (Intel Xeon).", "phono3py and FourPhonon, phonon Boltzmann transport with three-phonon scattering and randomly sampled four-phonon processes, after a fit of force constants to given forces (8 atoms, 1,089 three-phonon q-points): 2.8 min on 16 vCPUs (Intel Xeon).", "Together these used 43 vCPU-hours."]}}